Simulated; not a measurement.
{"formula": "Mg2CdZnSe4", "space_group": "I-42m", "property": "point defect", "of": {"defect": "In on Cd's site"}, "method": {"name": "r²SCAN+rVV10 supercell at one k-point, searched from several starting structures in PBEsol, corrected for its size, and set against HSE06's band edges", "program": "VASP 6.6.1, with our DFT code for the band edges and the permittivity, and pydefect 0.10.1 for the correction", "known_error": "Twenty donors' levels were 0.15 eV from measured ones on average, but the seven deeper than 0.1 eV were 0.4 off and the worst 1.4; formation energies were 0.5 eV off for Schottky and Frenkel pairs, nearly all in halides, and a like calculation of neutral oxygen vacancies was 0.8 eV off."}, "notes": ["Charges from +1 to −1 were calculated, in a supercell of 48 atoms whose images lie 11.0 Å apart. There, at one mean-value k-point, away from Γ, VASP relaxed ten defect structures with PBEsol, and then, with r²SCAN+rVV10, the best at each charge that the defect held. A relaxation stops, often at its first step in the second functional, once it is predicted to gain under 4 meV more in the first or 8 meV in the second, and that gain is counted. One that runs out of steps may have up to 50 meV left. The size correction (after Kumagai and Oba) uses a static permittivity of 7.9 to 8.1 by axis.", "The remaining notes are on the crystal's structure and ground state.", "The gap in r²SCAN+rVV10 is typically 20 to 30% too narrow, by our tests."], "caution": "Some of these results are doubtful; see the notes after them.", "structure": {"cell": {"a": 5.918, "c": 11.706}, "sites": [["Mg", "4d", 0, 0.5, 0.25], ["Cd", "2a", 0, 0, 0], ["Zn", "2b", 0, 0, 0.5], ["Se", "8i", 0.2359, 0.2359, 0.3755]], "relaxed_in": "r²SCAN+rVV10", "starting_structure": "a calculated one from the Alexandria database"}, "values": {"host_band_gap_eV": 2.71, "stable_charges": [1, 0], "further_charges_may_be_stable": true, "transition_levels": [{"charges": "+1/0", "above_valence_band_eV": null, "below_conduction_band_eV": null}], "formation_energy_with_fermi_level_at_valence_band_top_eV": {"+1": -1.49, "0": null, "-1": 3.82}, "formation_energy_with_fermi_level_in_mid_gap_eV": -0.14, "growth_for_these_energies": {"favours_the_defect": "most", "chemical_potentials_from_elements_at_0_K_eV": {"In": -0.38, "Cd": -0.53}, "in_equilibrium_with": ["the phases into which the crystal would decompose, in its place", "solid CdSe from the Materials Project", "solid InSe from the Materials Project"]}, "unpaired_electrons": {"+1": 0, "0": 1}}, "ground_state": {"method": "r²SCAN+rVV10", "program": "our DFT code", "energy_above_hull_meV_per_atom": 20, "magnetic_order": "none"}, "notes_on_the_results": {"notes": ["Aligned by the mean electrostatic potential, HSE06's valence-band top lies 0.32 eV below r²SCAN+rVV10's, and its conduction-band bottom 0.17 eV above r²SCAN+rVV10's, whose gap is 2.22 eV with the supercell's settings. Unless it is said below, a deep level stays put while those edges move, so its depth changes by that edge's shift.", "It isn't known whether the defect can turn negative.", "At a charge of +1, it has 4 Se at 2.59 Å, where Cd had 4 Se at 2.65 Å. At a charge of 0 the defect has the localised electron. 37% of its orbital is on one In, with 50% in all on four Se nearby. The In's 4 bonds to Se, of 2.59 Å, lengthen by 0.19 Å.", "At a charge of −1 it or the atoms near it can rearrange, but the best such structure that was found misses being stable by 0.35 eV where it comes nearest: it has 4 Se at 2.87 to 3.14 Å and 2 Mg at 3.33 to 3.40 Å, where Cd had 4 Se at 2.65 Å, and lies 0.9 Å off the site.", "These energies put the crystal 20 meV per atom above its competing phases of other formulas, which is within the functional's error, so it is taken as level with them, which narrows the chemical potentials' range or fixes them.", "The following capture's numbers are only for information, and aren't settled, since the energy of one of its two charges isn't. At a charge of 0 the defect can capture a hole from the valence-band top, which frees 2.25 eV. The atoms then move, by 3.9 amu^½ Å in mass-weighted distance, and give 0.60 eV to phonons, so the emission peaks at 1.64 eV. Of that relaxation, 0.12 eV is the correction for the cell's size, mostly for the ions' polarisation beyond it. The motion and its forces are only those within the cell. By the forces that set off that motion, the phonons' mean energy is 22 meV, and so the Huang–Rhys factor is 27. That makes the band 0.27 eV wide at half its height in the cold, and 0.43 eV at 300 K. The two states' parabolas cross 1.1 eV up, which is the classical barrier to capture without light. Any error in HSE06's gap passes into these energies.", "At a charge of 0 the electron is loosely trapped. In our tests such ones came out up to 1.1 eV deeper than in HSE06, so that charge's energy and levels aren't settled.", "These numbers aren't settled, and are only for information. With the Fermi level at the valence-band top, the formation energy came out at 0.75 eV at a charge of 0. A localised carrier's energy is from an orbital of the distorted cell without it, and moves with its band edge from r²SCAN to HSE06. Counted from the valence-band top, the runs put the level (+1/0) at 2.25 eV.", "With the Fermi level less than 1.49 eV above the valence-band top its energy is below zero, so it would form until it had pushed the Fermi level back.", "Only the nearest neighbours are listed, so longer bonds may be left out. HSE06 often makes so wide a gap too narrow, by a few tenths of an eV or, in the widest, by over 2 eV, so levels may lie further from one edge or both than is given, and one just inside the true gap may be missed. The edges' error also passes into the formation energies of charged states, and of those with a shallow or localised carrier."]}, "run_times": {"this_property": ["Our DFT code, r²SCAN single point, 2 runs (8 atoms): 6 s (75 k-points) and 11 s (200 k-points) on 4 vCPUs.", "Our DFT code, r²SCAN single point with band energies, 3 runs (8 atoms): from 5 s (75 k-points, bands at 3 k-points) to 17 s (75 k-points, bands at 49 k-points) on 4 vCPUs, summing to 30 s.", "Our DFT code, HSE06 single point (8 atoms, 75 k-points): 55 s on 16 vCPUs (AMD EPYC).", "Our DFT code, r²SCAN DFPT Γ-point phonons, permittivity and Born charges with their ground state (8 atoms, 75 k-points, further k-points of its own for the field's response): 23 s on 16 vCPUs (AMD EPYC).", "pydefect, finite-size charge corrections, 13 runs: 2 to 4 s each on 4 vCPUs (AMD EPYC), summing to 37 s.", "Its runs, timed or not, include those on the perfect crystal, and any on an element, but not those behind its hull of competing phases."]}}